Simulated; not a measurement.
{"formula": "Y5Rh2Sb", "space_group": "I4/mcm", "property": "Mössbauer parameters", "of": {"nucleus": "121Sb"}, "method": {"name": "r²SCAN", "program": "dft", "known_error": "In our tests its isomer shifts missed 16 measured ones by 0.5 mm/s on average, and its quadrupole couplings missed 83 measured ones of various elements, three of them Sb's, by 10% in the median."}, "notes": ["The parameters are for atoms at rest. Velocities are for the γ ray of 37.13 keV. The coupling is eQVzz, for the ground level's tabulated quadrupole moment Q of −543 mb (Stone, IAEA, INDC(NDS)-0833, 2021).", "The isomer shift is against InSb, from the density at the nucleus by a straight line that is fitted to the measured shifts of 16 sites. In our tests that line put InSb itself at +0.47 mm/s, and not at zero. How well it ranks similar crystals hasn't been tested.", "Spin–orbit coupling is left out, which can move the gradients at and beside Sb. In our tests it moved some heavy elements' by next to nothing, and Bi's in Bi₂Se₃ by over half."], "caution": "Some of these results are doubtful; see the notes after them.", "values": {"sites": {"Sb": {"isomer_shift_mm_per_s": 1.62, "quadrupole_coupling_mm_per_s": 0.31, "Vzz_1e21_V_per_m2": -0.7, "asymmetry": 0, "Vzz_axis": "along c (towards a neighbouring Y)"}}}, "structure": {"cell": {"a": 7.748, "c": 13.439}, "sites": [["Y", "4c", 0, 0, 0], ["Y", "16l", 0.1567, 0.6567, 0.1366], ["Rh", "8h", 0.3602, 0.8602, 0], ["Sb", "4a", 0, 0, 0.25]], "relaxed_in": "r²SCAN", "starting_structure": "a calculated one from the Alexandria database"}, "ground_state": {"method": "r²SCAN", "program": "dft", "energy_above_hull_meV_per_atom": 29, "magnetic_order": "none"}, "notes_on_the_results": {"notes": ["At Sb, a coarser mesh of k-points changes the quadrupole coupling by 0.02 mm/s.", "By Löwdin's projections, Sb's valence shell holds 1.52 s and 3.98 p electrons, of which the p orbital along the axis of Vzz holds 1.32 electrons, and the two across it 1.33 each on average. These counts move charge from anions to cations, so they compare only between sites with like neighbours, and to about 0.03 electron. In our tests an imbalance of under 0.2 electron followed the gradient poorly. In a few test crystals an s electron was worth about −19 mm/s of shift, and a p electron +1."]}, "run_times": {"this_property": ["r²SCAN single point with electric field gradients (16 atoms, 600 k-points): 23 s on 16 vCPUs (AMD EPYC).", "r²SCAN single point with electric field gradients (16 atoms, 245 k-points): 23 s on 4 vCPUs (AMD EPYC).", "r²SCAN single point (16 atoms, 245 k-points): 45 s on 4 vCPUs (AMD EPYC).", "Together these used 11 vCPU-minutes."]}}